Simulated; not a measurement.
{"step": "SiHF3* → SiF3* + H*", "face": "Ru(0001)", "about": "Part of a network of reactions for the thermal atomic layer deposition of Ru on itself. The slab was cut from the crystal at rev-vdW-DF2's lattice (a = 2.711, c = 4.276 Å), and is 6.4 Å thick, with its lowest 50% of atoms held. In rev-vdW-DF2's tests of this slab with Cl, CO and an adatom, a finer k-mesh than the energies' moved an energy of adsorption by up to 0.01 eV (0.5%), a wider cell (where the site was the same) by 0.01 eV (0.6%), and more held layers by 0.07 eV (3.3%), where the percentages are of those energies' mean size.", "method": "Plane-wave PAW DFT in our DFT code. rev-vdW-DF2 made the structures and vibrations, from starts that learned potentials proposed, and r²SCAN+rVV10, optB88-vdW and RPBE are single points on those structures. optB88-vdW is close kin to rev-vdW-DF2, so their agreement shows little, and RPBE has no dispersion, so it binds large fragments too weakly. A star marks what is adsorbed. Each fragment is alone in its cell on a clean face, where a film that grows is crowded and rough. Energies are electronic, with no zero-point energy unless they say so. The slab is Ru64, with its lowest 32 atoms held, in a cell of 1.02 nm² by 25 Å, with a dipole correction. Its k-mesh is 2×2 shifted for structures and 3×3 shifted for energies, which are extrapolated from a Gaussian smearing of 0.2 eV. Each energy had a search for lower electronic states. rev-vdW-DF2's also tested for a magnet, and the other methods have spin only where it found one. Wavenumbers are with the slab held still, so by the reduced mass the stretch of a bond to one of its atoms is too low, by up to about half where that atom is much the lighter. Reactants and products are each at their lowest found, and apart, from runs that aren't among those timed here. For a metal complex that any cycle doses, a whole silane, H2, O2, O3 and N2O, that is only among the forms in which it lands from the gas. Free molecules and solids were relaxed in rev-vdW-DF2 too, in cells and meshes of their own, and each method has one cutoff for them and the slab. Atoms count as bonded within 1.22 times the sum of their covalent radii plus 0.1 Å, and hollows of different stacking aren't told apart.", "search": "The learned potential PET-MAD began 18 scans and 40 guesses with the bonds half made, and refined the lowest, which it also tried at 24 other places. Another learned potential climbed from 32 copies of the lowest tops. DFT tried 2 of the lowest paths, and a lower one may exist. Moves between sites and conformers are taken to be faster than the step. One calculator jumped between all these structures, which is the likely cause of any warning on its trajectory's energy.", "known_errors": ["Against 15 barriers of small molecules on Ru, Rh, Ir and NiAl, derived from measurements (three are those of functionals that match molecular beams, one of them RPBE), the mean absolute error was 0.41 eV (46% of the mean size) in rev-vdW-DF2, 0.50 (55%) in r²SCAN+rVV10, 0.35 (39%) in optB88-vdW and 0.16 (18%) in RPBE. On average rev-vdW-DF2 put the 7 from the gas 0.56 eV (77%) too low, the 5 splittings on the surface 0.29 eV (31%) too low and the 3 recombinations 0.28 eV (22%) too high. In rev-vdW-DF2, 29 differences between them of over 0.2 eV (0.87 on average) were 58% off, and 86% had the right sign. So rev-vdW-DF2 missed our pass mark (0.2 eV and 25%, with differences under 50% off and 85% right in sign). RPBE met it. Trends between faces are barely tested. No measured case had a halogen, a precursor or a large ligand, or was on Mo or a silicide.", "A random 162 steps were searched again on PET-MAD alone, about three times as hard and from another seed. In rev-vdW-DF2 its top was over 0.1 eV lower (about 14% of a typical barrier) in 24, and that much higher in 11. Only 10 of the lower ones were converged saddles that lead to the products, and those were at most 0.5 eV lower.", "As a test of the program alone, VASP made r²SCAN+rVV10 single points on the same structures for 1099 steps of smaller fragments without spin. Its barriers differed from our DFT code's by a mean 0.004 eV (0.6% of their mean size), and by at most 0.03."], "outcome": "In DFT a rough band between a minimum of the reactants and one of the products showed no saddle above both, so the top is the highest minimum on it.", "top_above_the_reactants_eV": {"rev-vdW-DF2": 0.09, "r²SCAN+rVV10": 0.16, "optB88-vdW": 0.11, "RPBE": -0.12, "range": "0.28 eV, 233% of their mean size (0.07 eV without RPBE)"}, "top_above_the_free_molecule_eV": {"rev-vdW-DF2": -0.13, "r²SCAN+rVV10": -0.18, "optB88-vdW": -0.18, "RPBE": 0.05, "range": "0.23 eV, 170% of their mean size (0.05 eV without RPBE)", "signs": "differ, but only by RPBE's"}, "reaction_energy_eV": {"rev-vdW-DF2": -1.45, "r²SCAN+rVV10": -1.71, "optB88-vdW": -1.3, "RPBE": -1.04, "range": "0.67 eV, 49% of their mean size (0.41 eV without RPBE)", "signs": "agree"}, "rates": {"about": "By transition-state theory, at kT/h over the highest in free energy of the top and the two sides, with no tunnelling, diffusion or count of equivalent paths. Where two fragments meet, a constant is per site, and is to be multiplied by both coverages. The adsorbate's atoms vibrate harmonically on a rigid slab, with imaginary modes and those under 50 cm⁻¹ raised to that, which understates the entropy of what is loosely bound.", "°C": [200, 300, 400], "forward": {"rev-vdW-DF2_zero_point_change_to_the_top_eV": 0.01, "rev-vdW-DF2_prefactor_over_the_top_at_300_°C_per_s": "1.2e+13", "log10_rate_constant_per_s": {"rev-vdW-DF2": [12.0, 12.3, 12.4], "r²SCAN+rVV10": [11.3, 11.6, 11.9], "optB88-vdW": [11.7, 12.0, 12.3], "RPBE": [13.0, 13.1, 13.1], "range": [1.7, 1.5, 1.2], "range_without_RPBE": [0.7, 0.7, 0.5]}}, "backward": {"rev-vdW-DF2_zero_point_change_to_the_top_eV": 0.08, "rev-vdW-DF2_prefactor_over_the_top_at_300_°C_per_s": "3.2e+14", "log10_rate_constant_per_s": {"rev-vdW-DF2": [-2.8, 0.3, 2.5], "r²SCAN+rVV10": [-6.3, -2.6, 0.0], "optB88-vdW": [-1.5, 1.4, 3.4], "RPBE": [2.5, 4.7, 6.2], "range": [8.8, 7.3, 6.2], "range_without_RPBE": [4.8, 4.0, 3.4]}}, "from_the_gas": {"about": "Of an ideal gas that is trapped at every collision, and then either leaves or takes this step, on 15 sites a nm².", "collisions_per_site_and_s_at_10_Pa": [8700.0, 7900.0, 7300.0], "log10_chance_per_collision": {"rev-vdW-DF2": [-1.3, -1.3, -1.2], "r²SCAN+rVV10": [-0.8, -0.8, -0.8], "optB88-vdW": [-0.8, -0.8, -0.8], "RPBE": [-4.3, -3.7, -3.2], "range": [3.5, 2.9, 2.4], "range_without_RPBE": [0.5, 0.5, 0.4]}}}, "in_rev-vdW-DF2": {"apart": {"SiHF3*": "no bond to the slab", "SiF3*": "Si to 3 Ru", "H*": "H to 3 Ru"}, "along_the_path": {"before": {"eV_against_the_top_on_the_structures_mesh": 0.0, "parting_Si2–H3_Å": 1.47, "bonded": "no bond to the slab"}, "top": {"eV_against_the_top_on_the_structures_mesh": 0.0, "parting_Si2–H3_Å": 1.47, "bonded": "no bond to the slab"}, "after": {"eV_against_the_top_on_the_structures_mesh": -1.46, "parting_Si2–H3_Å": 2.8, "bonded": "Si to 3 Ru; H to 3 Ru"}}, "at_the_top": {"bonds_to_the_slab_Å": "none, and the nearest contact is 3.16 Å", "own_bonds_Å": {"F1–Si2": 1.58, "Si2–H3": 1.47, "Si2–F4": 1.58, "Si2–F5": 1.59}, "bader_charge_e": -0.03, "bader_charges_e": {"F1": -0.84, "Si2": 3.15, "H3": -0.63, "F4": -0.84, "F5": -0.87}, "work_function_eV": {"clean": 5.3, "with_it": 5.15}, "largest_move_of_a_slab_atom_Å": 0.0, "wavenumbers_cm-1": "7 14 21 24 27 29 285 290 398 803 804 808 941 951 2296", "structure_Å": "F1 0.00 0.00 5.40; Si2 1.41 0.19 4.71; H3 1.92 1.55 4.92; F4 2.41 -0.89 5.31; F5 1.25 -0.11 3.16"}}, "notes": ["SiHF3* is taken as it lands from the gas, with no full bond from its Si to the slab. A form with one may be much lower, and may be the one in which it lands on another face.", "In RPBE the reactant lies above the free molecule at this structure, so that method's rates here mean little.", "In RPBE the top lies below the reactants or the products, so the barrier is only the rise to the higher of those."], "doubts": ["Some of these results are doubtful; see the notes after them."], "notes_on_the_results": {"doubts": ["On PET-MAD the molecule broke as it landed in 54 of 112 tries, so it probably also has a faster way to split than this one."]}, "run_times": ["a search for a fragment's poses with the learned potential PET-MAD (69 atoms): 617 s on 16 vCPUs (Intel Xeon).", "a search for a step's saddles with the learned potential PET-MAD (69 atoms): 1,844 s on 16 vCPUs (Intel Xeon).", "rev-vdW-DF2 search for a saddle and its ends in our DFT code, with the learned potential PET-MAD choosing the steps (69 atoms): 1,697 s on 16 vCPUs (AMD EPYC).", "rev-vdW-DF2 relaxation of a slab in our DFT code (64 atoms): 29 s on 16 vCPUs (AMD EPYC).", "rev-vdW-DF2 single point on a slab in our DFT code, with a search for lower electronic states, 3 runs (64 to 69 atoms): 18 to 381 s each on 16 vCPUs (AMD EPYC, Intel Xeon).", "r²SCAN+rVV10 single point on a slab in our DFT code, with a search for lower electronic states, 2 runs (64 to 69 atoms): 115 to 158 s each on 16 vCPUs (AMD EPYC).", "optB88-vdW single point on a slab in our DFT code, with a search for lower electronic states, 2 runs (64 to 69 atoms): 35 to 123 s each on 16 vCPUs (AMD EPYC, Intel Xeon).", "RPBE single point on a slab in our DFT code, with a search for lower electronic states, 2 runs (64 to 69 atoms): 31 to 97 s each on 16 vCPUs (AMD EPYC, Intel Xeon).", "searches for saddles and their ends with a learned potential, and not DFT (69 atoms): 27 s on one shared H100.", "rev-vdW-DF2 force constants of an adsorbate by finite differences in our DFT code (69 atoms): 445 s on 16 vCPUs (AMD EPYC)."]}